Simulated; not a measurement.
{"formula": "Cs3CeHo2Te6", "space_group": "C2/m", "property": "pair of antisites", "of": {"defect": "Ce and Ho on each other's sites", "charge": 0}, "method": {"name": "r²SCAN+rVV10 supercell, relaxed in a fixed cell", "program": "our DFT code", "known_error": "It wasn't checked against measurement; in our tests larger cells changed it by up to 0.52 eV, and may change it by more where the two atoms aren't neighbours or leave their sites."}, "notes": ["Two nearby atoms of unlike elements, from among Ce, Cs, Ho and Te, were exchanged in an antiferromagnetic supercell of 72 atoms that repeats every 13.0 Å, and all atoms were relaxed in the fixed cell.", "Only the neutral defect was calculated, though in a crystal with a gap a charged one may cost less.", "An element's sites are numbered in the order in which the structure lists them.", "The values leave out spin–orbit coupling.", "The remaining notes are on the crystal's structure and ground state.", "Ho is calculated as trivalent, with its 4f electrons held in the core, so their moment and levels are left out. Its PAW file is pslibrary's, regenerated with an added f projector that was set by agreement with VASP.", "r²SCAN leaves the 4f electron of trivalent Ce at the Fermi level, which can make an insulator a metal. A partly filled 4f shell has several states in r²SCAN, and a calculation can end in one that is up to 0.1 eV per atom above the lowest.", "The ground state leaves out spin–orbit coupling, which may narrow its gap.", "r²SCAN+rVV10 can choose the wrong magnetic order, or give one to a crystal that really has none."], "caution": "Some of these results are doubtful; see the notes after them.", "structure": {"cell": {"a": 7.871, "b": 13.634, "c": 9.232, "beta": 106.52}, "sites": [["Cs", "2a", 0, 0, 0], ["Cs", "4g", 0, 0.3371, 0], ["Ce", "2d", 0, 0.5, 0.5], ["Ho", "4h", 0, 0.1671, 0.5], ["Te", "4i", 0.2196, 0, 0.6911], ["Te", "8j", 0.2364, 0.328, 0.6929]], "relaxed_in": "r²SCAN+rVV10", "starting_structure": "a calculated one from the Alexandria database"}, "values": {"energy_to_exchange_two_nearby_atoms_eV": 0.01}, "ground_state": {"method": "r²SCAN+rVV10", "program": "our DFT code", "energy_above_hull_meV_per_atom": 4, "magnetic_order_without_the_4f_moments_of_Ho": "antiferromagnetic"}, "notes_on_the_results": {"notes": ["Those differ slightly, which adds to the error of any difference between the runs, and can by itself fail a check.", "The cheapest pair that stays exchanged is Ce–Ho (4.54 Å), whose exchange takes 0.01 eV.", "The mean distance to the atoms that were nearest to each site goes from 3.20 to 3.10 Å with Ho on Ce's site (6 Te) and from 3.09 to 3.20 Å with Ce on Ho's site (6 Te).", "The exchanged atoms' moments: Ce +1.0 μB, against +1.0 on its own site. Each is counted in a sphere whose size follows the atom's shortest bond, so part of a change can come from that. The crystal's gap in r²SCAN+rVV10 is 1.00 eV, and the swap leaves no level deep in it, and no free electrons or holes.", "A learned potential (PET-OMat) gave DFT its first guesses, and found no other low minimum by pushing the atoms around this pair, leaving aside any in which it goes back. Also relaxed: Ho–Te2 (5.56 Å), 10.08 eV higher; Ce–Te2 (5.44 Å) from its first guess, 10.23 eV higher; another Ce–Te2 (5.44 Å) from its first guess, 10.26 eV higher; Ce–Te1 (5.43 Å) from a pushed guess, 10.36 eV higher; Ce–Te2 (5.44 Å) from a pushed guess, 10.41 eV higher; another Ce–Te2 (5.44 Å) from a pushed guess, 10.62 eV higher; Ce–Te1 (5.43 Å) from its first guess, 10.84 eV higher. Ce–Te2 (3.20 Å), another Ce–Te2 (3.20 Å), Ho–Te2 (3.09 Å), Ho–Te1 (3.09 Å), another Ho–Te2 (3.09 Å) and Ce–Te1 (3.19 Å) don't count, since on relaxing one of the two atoms goes back to its own site. Ho–Te2 (5.56 Å), which is much dearer, fails a check, so its own energy is unsure. Of the 48 atoms over 5.1 Å away, it moves 2 by more than the 0.5 Å that is allowed. The largest such move is Cs's 0.59 Å, so the supercell may be too small for it, or the crystal unstable. Further pairs were relaxed only with that potential, which puts Ce–Cs2 (5.12 Å), Ce–Cs1 (5.14 Å), Cs2–Ho (5.17 Å) and 12 more higher, though it can misrank them.", "The remaining notes are on the crystal's structure and ground state.", "Beside the open 4f shell of trivalent Ce, the gap in r²SCAN+rVV10 usually opens at the 4f levels, and one of this size was typically a third of HSE06's in our tests."]}, "run_times": {"this_property": ["The learned potential PET-OMat, relaxations of a supercell with an antisite pair, 2 runs (72 atoms): 64 s (20 defect positions) and 78 s (6 defect positions) on 16 vCPUs.", "Our DFT code, r²SCAN+rVV10 relaxation in a fixed cell, 18 runs (72 atoms, 4 k-points, spin-polarised): from 2.7 min (6 steps) to 2.0 h (55 steps) on 16 vCPUs, summing to 6.3 h.", "Our DFT code, r²SCAN+rVV10 single point, 10 runs (spin-polarised): from 35 s (24 atoms, 24 k-points) to 19 min (72 atoms, 8 k-points) on 16 vCPUs, summing to 42 min.", "Our DFT code, r²SCAN+rVV10 single point, with its SCF unconverged, 4 runs (72 atoms, 4 k-points, spin-polarised): 56 to 70 min each on 16 vCPUs (Intel Xeon), summing to 4.3 h.", "Our DFT code, r²SCAN+rVV10 single point, 4 runs (72 atoms, 4 k-points, spin-polarised): 64 min to 3.4 h each on 32 vCPUs, summing to 8.5 h.", "Together these used 451 vCPU-hours.", "Its runs, timed or not, include those on the perfect crystal."]}}